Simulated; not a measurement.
{"formula": "Cd3BeS4", "space_group": "I-42m", "property": "point defect", "of": {"defect": "Cl on S's site"}, "method": {"name": "HSE06 supercell at one k-point, with the atoms held where r²SCAN left them after a search in PBEsol, and corrected for its size", "program": "VASP 6.6.1, with our DFT code for the band gap and the permittivities, and pydefect 0.10.1 for the correction"}, "notes": ["Charges from +1 to −1 were calculated, in a supercell of 48 atoms whose images lie 10.5 Å apart. There, at one mean-value k-point, away from Γ, VASP relaxed twelve defect structures with PBEsol, and then, with r²SCAN, the best at each charge that the defect held. A relaxation stops, often at its first step in the second functional, once it is predicted to gain under 4 meV more in the first or 8 meV in the second, and that gain is counted. One that runs out of steps may have up to 50 meV left. The size correction (after Kumagai and Oba) uses a static permittivity of 8.9 to 9.2 by axis.", "Only the nearest neighbours are listed, so longer bonds may be left out.", "The remaining notes are on the crystal's structure and ground state.", "The gap in r²SCAN is typically 20 to 30% too narrow, by our tests."], "caution": "Some of these results are doubtful; see the notes after them.", "values": {"host_band_gap_eV": 2.71, "stable_charges": [1, 0], "transition_levels": [{"charges": "+1/0", "above_valence_band_eV": 2.67, "below_conduction_band_eV": 0.04, "kind": "shallow donor"}]}, "structure": {"cell": {"a": 5.634, "c": 11.119}, "sites": [["Cd", "2a", 0, 0, 0], ["Cd", "4d", 0, 0.5, 0.25], ["Be", "2b", 0, 0, 0.5], ["S", "8i", 0.2186, 0.2186, 0.3887]], "relaxed_in": "r²SCAN", "starting_structure": "a calculated one from the Alexandria database"}, "ground_state": {"method": "r²SCAN", "program": "our DFT code", "energy_above_hull_meV_per_atom": 32, "magnetic_order": "none"}, "notes_on_the_results": {"notes": ["VASP then ran HSE06 on three of the defect's structures and on the perfect cell, with the atoms held. Those are the states that were stable in r²SCAN or might become so, and the hybrid hasn't tested any other charge. The valence-band top is the perfect cell's highest level, moved by r²SCAN's step from its k-point to the true top, and the gap of 2.7 eV is HSE06's by our DFT code.", "As the Fermi level rises through the gap, the defect's charge goes from +1 to 0. (+1/0) is shallow: no deeper state of its electron was found, and a hydrogen-like model with a calculated band mass of 0.21 free-electron masses binds it by roughly 0.035 eV. No negative state was found to be stable in the gap (though the crossing (+1/−1) lies only 0.15 eV inside the conduction band).", "Counting from the valence-band top, the study from r²SCAN's energies, in the same gap, has (+1/0) shallow, about 0.035 eV from the conduction-band bottom by a hydrogen-like model.", "At a charge of +1, it has 1 Be at 2.22 Å and 3 Cd at 2.79 to 2.86 Å, where S had 1 Be at 2.14 Å and 3 Cd at 2.53 to 2.56 Å.", "A shallow level's depth isn't the hybrid's own, since the model takes its mass and permittivity from the study in r²SCAN. HSE06 often makes so wide a gap too narrow, by a few tenths of an eV or, in the widest, by over 2 eV, so levels may lie further from one edge or both than is given, and one just inside the true gap may be missed."], "on_the_method": {"known_error": "Twenty donors' levels were 0.13 eV from measured ones on average, but the eight deeper than 0.1 eV were 0.3 off and the worst 1.2."}}, "run_times": {"this_property": ["Our DFT code, r²SCAN single point (8 atoms, 75 k-points): 5 s on 4 vCPUs (AMD EPYC 9R45).", "Our DFT code, HSE06 single point with band energies (8 atoms, 75 k-points, bands at 2 k-points): 43 s on 16 vCPUs (Intel Xeon).", "Our DFT code, r²SCAN single point with band energies (8 atoms, 5×5×5 k-mesh, bands at 4 k-points): 8 s on 4 vCPUs (Intel Xeon Platinum 8175M).", "Our DFT code, r²SCAN DFPT Γ-point phonons, permittivity and Born charges with their ground state (8 atoms, 5×5×5 k-mesh, further k-points of its own for the field's response): 28 s on 16 vCPUs (AMD EPYC).", "pydefect, finite-size charge corrections, 16 runs: 2 to 3 s each on 4 vCPUs (Intel Xeon), summing to 35 s.", "Its runs, timed or not, include those on the perfect crystal, and the semilocal search for the defect's structures."]}}